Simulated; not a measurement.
{"formula": "La6Ir3Te", "space_group": "P2_1/m", "property": "Bader charges", "method": {"name": "r²SCAN, with Bader's analysis of the density", "program": "our DFT code", "known_error": "In our tests on over 100 crystals, our DFT code's and VASP's mean charges of an element differed by 0.01 e in the median, and by about 0.3 e at most, in perchlorates, where our DFT code's match a calculation with all the electrons."}, "notes": ["Sites are numbered by element in the order of the structure's list, and are given only where an element's atoms differ by 0.05 e or more.", "A Bader charge is not an oxidation state: in a salt it's usually smaller, and in an alloy it also counts how the atoms share the space.", "Our own script averages the atoms' charges, and gives any maximum of the density on a bond between two like atoms of a non-metal or metalloid to those atoms.", "Electrons between the atoms, as in an electride, count as an atom's unless the density has a maximum there.", "The values leave out spin–orbit coupling."], "structure": {"cell": {"a": 12.231, "b": 4.295, "c": 12.356, "beta": 108.06}, "sites": [["La", "2e", 0.0368, 0.25, 0.4031], ["La", "2e", 0.1097, 0.25, 0.9583], ["La", "2e", 0.3526, 0.25, 0.5546], ["La", "2e", 0.5756, 0.25, 0.9105], ["La", "2e", 0.7446, 0.25, 0.2214], ["La", "2e", 0.8042, 0.25, 0.7387], ["Ir", "2e", 0.0277, 0.25, 0.1687], ["Ir", "2e", 0.3426, 0.25, 0.9223], ["Ir", "2e", 0.8133, 0.25, 0.4965], ["Te", "2e", 0.4314, 0.25, 0.3164]], "relaxed_in": "r²SCAN", "starting_structure": "a calculated one from the Alexandria database"}, "values": {"mean_charges_e": {"La": 1.29, "Ir": -2.12, "Te": -1.39}, "charges_of_unlike_sites_e": {"La1": 1.16, "La2": 1.27, "La3": 1.43, "La4": 1.33, "La5": 1.25, "La6": 1.32, "Ir1": -2.07, "Ir2": -2.12, "Ir3": -2.19}, "mean_basin_volumes_Å3": {"La": 26.0, "Ir": 35.8, "Te": 45.2}}, "ground_state": {"method": "r²SCAN", "program": "our DFT code", "energy_above_hull_meV_per_atom": 0, "magnetic_order": "none"}, "run_times": {"this_property": ["Our DFT code, r²SCAN single point with Bader charges (20 atoms, 144 k-points): 43 s on 16 vCPUs (AMD EPYC)."]}}